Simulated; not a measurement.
{"formula": "MnRh8Pt2", "space_group": "C2/m", "property": "Bader charges", "method": {"name": "r²SCAN, with Bader's analysis of the density", "program": "our DFT code", "known_error": "In our tests on over 100 crystals, our DFT code's and VASP's mean charges of an element differed by 0.01 e in the median, and by about 0.3 e at most, in perchlorates, where our DFT code's match a calculation with all the electrons."}, "notes": ["Sites are numbered by element in the order of the structure's list, and are given only where an element's atoms differ by 0.05 e or more.", "A Bader charge is not an oxidation state: in a salt it's usually smaller, and in an alloy it also counts how the atoms share the space.", "Our own script averages the atoms' charges, and gives any maximum of the density on a bond between two like atoms of a non-metal or metalloid to those atoms.", "Electrons between the atoms, as in an electride, count as an atom's unless the density has a maximum there.", "The values leave out spin–orbit coupling.", "The remaining notes are on the crystal's structure and ground state.", "r²SCAN can give a metal moments that are too large, or that the real one lacks, and can choose the wrong order."], "caution": "The crystal's structure or ground state is in some doubt; see the notes after the results.", "values": {"mean_charges_e": {"Mn": 0.91, "Rh": -0.05, "Pt": -0.27}, "charges_of_unlike_sites_e": {"Rh1": 0.01, "Rh2": -0.01, "Rh3": -0.07, "Rh4": -0.11}, "mean_basin_volumes_Å3": {"Mn": 9.8, "Rh": 14.1, "Pt": 15.7}}, "structure": {"cell": {"a": 13.785, "b": 3.83, "c": 6.047, "beta": 105.26}, "sites": [["Mn", "2a", 0, 0, 0], ["Rh", "4i", 0.0882, 0, 0.4517], ["Rh", "4i", 0.1797, 0, 0.9106], ["Rh", "4i", 0.3658, 0, 0.8217], ["Rh", "4i", 0.4565, 0, 0.2714], ["Pt", "4i", 0.2741, 0, 0.3609]], "relaxed_in": "r²SCAN", "starting_structure": "a calculated one from the Alexandria database"}, "ground_state": {"method": "r²SCAN", "program": "our DFT code", "energy_above_hull_meV_per_atom": 65, "magnetic_order": "antiferromagnetic", "kind_of_order_is_decided_in_this_method": false}, "notes_on_the_results": {"notes": ["The remaining notes are on the crystal's structure and ground state.", "The magnetic order is undecided, since the lowest states are too close to rank with confidence."]}, "run_times": {"this_property": ["Our DFT code, r²SCAN single point with Bader charges (22 atoms, 320 k-points, spin-polarised): 7.8 min on 16 vCPUs (Intel Xeon)."]}}